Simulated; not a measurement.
{"formula": "NaClO3", "space_group": "P2_13", "property": "Bader charges", "method": {"name": "r²SCAN, with Bader's analysis of the density", "program": "our DFT code", "known_error": "In our tests on over 100 crystals, our DFT code's and VASP's mean charges of an element differed by 0.01 e in the median, and by about 0.3 e at most, in perchlorates, where our DFT code's match a calculation with all the electrons."}, "notes": ["A Bader charge is not an oxidation state: in a salt it's usually smaller, and in an alloy it also counts how the atoms share the space.", "Our own script averages the atoms' charges, and gives any maximum of the density on a bond between two like atoms of a non-metal or metalloid to those atoms.", "The remaining notes are on the crystal's structure and ground state.", "The gap in r²SCAN is typically 20 to 30% too narrow, by our tests."], "values": {"mean_charges_e": {"Na": 0.9, "Cl": 2.18, "O": -1.03}, "mean_basin_volumes_Å3": {"Na": 8.8, "Cl": 10.9, "O": 16.7}}, "structure": {"cell": {"a": 6.538}, "sites": [["Na", "4a", 0.0693, 0.0693, 0.0693], ["Cl", "4a", 0.4152, 0.4152, 0.4152], ["O", "12b", 0.0008, 0.1994, 0.4064]], "relaxed_in": "r²SCAN", "starting_structure": "a measured one from the Crystallography Open Database"}, "ground_state": {"method": "r²SCAN", "program": "our DFT code", "energy_above_hull_meV_per_atom": 121, "magnetic_order": "none"}, "run_times": {"this_property": ["Our DFT code, r²SCAN single point with Bader charges (20 atoms, 128 k-points): 17 s on 4 vCPUs (AMD EPYC)."]}}